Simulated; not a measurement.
{"formula": "LiAlSeS", "space_group": "Cc", "property": "effective masses", "method": {"name": "r²SCAN without spin–orbit coupling or phonons, as the bare bands' conductivity masses, averaged over each edge's carriers at 300 K", "program": "The DFT code and BoltzTraP2 26.3.1", "known_error": "In our tests against HSE06 with spin–orbit coupling, r²SCAN's mean masses were 8% off for the electrons of 12 semiconductors and 13% off for the holes of nine, which were mostly too light."}, "notes": ["A carrier's mass is the harmonic mean over directions.", "The distance to the next band is the least at one k-point, among the states within 0.1 eV of the edge.", "Coordinates of k are in the reciprocal axes of the conventional cell.", "The remaining notes are on the crystal's structure and ground state.", "The gap in r²SCAN is typically 20 to 30% too narrow, by our tests."], "caution": "Some of these results are doubtful; see the notes after them.", "structure": {"cell": {"a": 8.087, "b": 8.093, "c": 6.558, "beta": 126.96}, "sites": [["Li", "4a", 0, 0.1357, 0], ["Al", "4a", 0.0166, 0.3809, 0.4999], ["Se", "4a", 0.1483, 0.1345, 0.7496], ["S", "4a", 0.1234, 0.391, 0.2502]], "relaxed_in": "r²SCAN", "starting_structure": "a calculated one, made by putting other elements into a structure from the Materials Project or the Crystallography Open Database and relaxing it with the learned potential PET-OMat"}, "values": {"electron_mass_mₑ": 0.42, "electron_masses_by_direction_mₑ": {"along a": 0.39, "along b": 0.4, "normal to the ab plane": 0.5}, "electron_density_of_states_mass_mₑ": 0.42, "effective_density_of_conduction_states_at_300_K_per_cm3": 6.9e+18, "conduction_bottom_at": "Γ", "distance_to_the_next_conduction_band_eV": 0.51, "hole_mass_mₑ": 1.9, "hole_masses_by_direction_mₑ": {"at 3° from c": 0.94, "along b": 2.5, "at 3° from the normal to the bc plane": 8.2}, "hole_density_of_states_mass_mₑ": 4.3, "effective_density_of_valence_states_at_300_K_per_cm3": 2.2e+20, "valence_top_at": "zone-boundary point k = (0, 1, 0)", "distance_to_the_next_valence_band_eV": 0.16}, "ground_state": {"method": "r²SCAN", "program": "dft", "energy_above_hull_meV_per_atom": 5, "magnetic_order": "none"}, "notes_on_the_results": {"notes": ["HSE06 puts the valence top at Γ, so the holes' masses may differ from these."]}, "run_times": {"this_property": ["r²SCAN single point with band energies (8 atoms, 60 k-points, bands at 88 k-points): 11 s on 4 vCPUs (Intel Xeon).", "r²SCAN single point with band energies, 4 runs (8 atoms, 60 k-points): from 7 s to 14 s (both of those: bands at 320 k-points) on 16 vCPUs, summing to 46 s.", "BoltzTraP2, band interpolation and Boltzmann transport (8 atoms, 5 bands, 613 irreducible k-points): 7 s on 4 vCPUs (Intel Xeon).", "Together these used 13 vCPU-minutes."]}}